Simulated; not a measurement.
{"formula": "AgMnF6", "space_group": "I4/mmm", "property": "altermagnetism and spin splitting", "method": {"name": "r²SCAN+U (U = 1.7 eV on Mn)", "program": "dft", "known_error": "Its classing of a given order agreed with a second analysis for all 137 antiferromagnets in our tests, so it is as sure as the calculated order and structure."}, "notes": ["In the calculated order, spins are parallel out to 3.91 Å, and opposed in all of the Ag–Mn pairs at 4.15 Å and in none of the Ag–Ag pairs at 5.53 Å. The real crystal's pattern can be another.", "The remaining notes are on the crystal's structure and ground state.", "r²SCAN+U can choose the wrong magnetic order, or give one to a crystal that really has none."], "caution": "The crystal's structure or ground state is in some doubt; see the notes after the results.", "values": {"is_altermagnet": false, "largest_spin_moment_within_a_sphere_μB": 2.57}, "structure": {"cell": {"a": 5.533, "c": 8.3}, "sites": [["Ag", "2a", 0, 0, 0], ["Mn", "2b", 0, 0, 0.5], ["F", "4e", 0, 0, 0.2845], ["F", "8h", 0.2661, 0.2661, 0]], "relaxed_in": "r²SCAN+U (U = 1.7 eV on Mn)", "starting_structure": "a calculated one from the Alexandria database"}, "ground_state": {"method": "r²SCAN+U", "program": "dft", "energy_above_hull_meV_per_atom": 58, "magnetic_order": "antiferromagnetic"}, "notes_on_the_results": {"notes": ["It isn't an altermagnet, since a translation takes one spin's atoms to the other's, which makes the two spins' bands the same at every k-point. None of the orders that were searched is one.", "The remaining notes are on the crystal's structure and ground state.", "The crystal's relaxation began in space group Fm-3m with 8 atoms in the primitive cell, and didn't keep that symmetry.", "The crystal lies 58 meV per atom above another structure of this formula, one from our own calculations in space group P-1.", "Against the structure on which the magnetic orders were first compared, the lowest one's relaxation strains the crystal by up to 3.1% and shifts atoms by up to 0.09 Å.", "The crystal has moments on Ag, which has no U, and in our tests on such compounds so narrow a gap in r²SCAN+U was typically a seventh of HSE06's."]}}